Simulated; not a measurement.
{"formula": "Y2Ti4Ga3C3", "space_group": "C2/c", "property": "electric field gradients and quadrupole couplings", "method": {"name": "r²SCAN", "program": "dft", "known_error": "In our tests on 74 crystals, 83 quadrupole couplings of various elements lay typically 10% from the measured ones, and within 25% four times in five, though small ones can be far off."}, "notes": ["The gradients are for atoms at rest. Vzz is the tensor's principal value of largest size. A coupling is the size of eQVzz/h, for the isotope's tabulated quadrupole moment Q (Stone, IAEA, INDC(NDS)-0833, 2021). A site's number counts its element's sites in the structure's order."], "structure": {"cell": {"a": 9.577, "b": 5.539, "c": 14.081, "beta": 103.35}, "sites": [["Y", "8f", 0.0419, 0.0816, 0.8834], ["Ti", "8f", 0.1095, 0.4084, 0.0786], ["Ti", "8f", 0.2277, 0.4201, 0.4214], ["Ga", "4e", 0, 0.4301, 0.25], ["Ga", "8f", 0.2434, 0.1586, 0.2505], ["C", "4c", 0.25, 0.25, 0], ["C", "8f", 0.0881, 0.2643, 0.5001]], "relaxed_in": "r²SCAN", "starting_structure": "a calculated one from the Open Quantum Materials Database"}, "values": {"sites": {"Y": {"Vzz_1e21_V_per_m2": 4.86, "asymmetry": 0.24}, "Ti1": {"Vzz_1e21_V_per_m2": 1.7, "asymmetry": 0.26, "isotope": "49Ti", "quadrupole_coupling_size_MHz": 10.2, "highest_NQR_line_MHz": 2.16}, "Ti2": {"Vzz_1e21_V_per_m2": 1.67, "asymmetry": 0.31, "isotope": "49Ti", "quadrupole_coupling_size_MHz": 9.95, "highest_NQR_line_MHz": 2.11}, "Ga1": {"Vzz_1e21_V_per_m2": -11.5, "asymmetry": 0.12, "Vzz_axis": "at 89° to its shortest bond (to Ga)", "isotope": "69Ga", "quadrupole_coupling_size_MHz": 47.5, "highest_NQR_line_MHz": 23.8}, "Ga2": {"Vzz_1e21_V_per_m2": -11.5, "asymmetry": 0.11, "Vzz_axis": "at 90° to its shortest bond (to Ga)", "isotope": "69Ga", "quadrupole_coupling_size_MHz": 47.6, "highest_NQR_line_MHz": 23.8}, "C1": {"Vzz_1e21_V_per_m2": 1.02, "asymmetry": 0.38}, "C2": {"Vzz_1e21_V_per_m2": -0.65, "asymmetry": 0.33}}}, "ground_state": {"method": "r²SCAN", "program": "dft", "energy_above_hull_meV_per_atom": 58, "magnetic_order": "none"}, "notes_on_the_results": {"notes": ["By Löwdin's projections, Ga1's p orbital along the axis of Vzz holds 1.07 electrons, and the two across it 0.74 each on average; Ga2's p orbital along the axis of Vzz holds 1.06 electrons, and the two across it 0.74 each on average. These counts move charge from anions to cations, so they compare only between sites with like neighbours, and to about 0.03 electron. In our tests such counts followed large changes of a gradient, but not always those of about 10%.", "At Y, Ti1, Ti2, C1 and C2, a coarser mesh of k-points may change the gradient by up to a quarter, or by 0.04 × 10²¹ V/m² where it is small."]}, "run_times": {"this_property": ["r²SCAN single point with electric field gradients, 2 runs (24 atoms): 35 s (243 k-points) and 75 s (576 k-points) on 16 vCPUs (Intel Xeon).", "r²SCAN single point (24 atoms, 243 k-points): 55 s on 16 vCPUs (Intel Xeon).", "Together these used 44 vCPU-minutes."]}}